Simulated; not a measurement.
{"molecule": "Si(vinyl)2", "what": "The cross section and rate for the ionisation of divinylsilicon by electrons, with its polarisability, in the gas", "formula": "C4H6Si", "ligands": {"vinyl": "vinyl"}, "about": "Each species is calculated as one molecule in vacuum, in its lowest form found. Molecules are chosen to fill series, and some have never been made.", "series": ["The ions of M(vinyl)2, in the gas", "The ions of Si(vinyl)X, in the gas", "The ions of SiX2, in the gas", "The ions of SiH₂₋ₙ(vinyl)ₙ, in the gas", "The ions of SiMe₂₋ₙ(vinyl)ₙ, in the gas", "The ions of Si(vinyl)ₙ, in the gas", "The ions of Si(vinyl)₂₋ₙFₙ, in the gas", "The ions of Si(vinyl)₂₋ₙClₙ, in the gas"], "method": {"structure": "The lowest form found of the neutral, a singlet, from starts that the learned potential OrbMol-v2 proposed. It was relaxed in ωB97X-D3(BJ), in PySCF.", "cross_section": "The binary-encounter-Bethe (BEB) model of Kim and Rudd (Phys. Rev. A 50, 3954), a formula with no fitted constant, on the binding and kinetic energies of Hartree–Fock orbitals from PySCF 2.15.1. Those are in def2-TZVP. The level with the largest share (96%) of the orbital that ωB97X-D3(BJ)'s ion lacks is moved to ωB97M-V's vertical ionisation energy, as is any that lies above that, and the others keep Hartree–Fock's energies, which are often too deep. The rates depend strongly on those levels, so they're rougher than the peak. It's the total over all the ions that a collision gives, but leaves out excitation followed by autoionisation. Orbitals of like energies are listed together. Atoms beyond Ne have that basis uncontracted, and SBKJC core potentials, after Huo and Kim (Chem. Phys. Lett. 319, 576). Ionisation from those cores is left out.", "on_G₀W₀'s_levels": "The same sum, on ωB97X-D3(BJ)'s orbitals in that basis, with their binding energies from PySCF's G₀W₀ (density-fitted, by analytic continuation), and with no level moved. Each estimates a band of the photoelectron spectrum, without spin–orbit coupling, though beyond about 20 eV a real band often breaks up into satellites. Levels that DFT puts deeper than 40 eV only keep DFT's energies, and are marked so. A level's make-up is Löwdin's, in the free atoms' orbitals.", "dipole_and_polarisability": "ωB97M-V without its VV10 term, in PySCF, with all electrons in x2c-TZVPPall and diffuse functions. The polarisability is the electronic part alone, from the dipole in small static fields."}, "checks_against_measurements": ["On 13 measured peak cross sections of main-group molecules (etchants, CO2 and halides of Si, Ga, Ge and Sn), BEB on Hartree–Fock's levels is off by a mean of 1.54 Å² (20.6%), and it misses the limits that were set beforehand (20% in values, 50% in their differences, and 85% of those with the right sign). Its mean signed error is -9.8%, and its largest is 3.71 Å². Its differences between related molecules are 38% off, and 10 of the 11 that are clearly not zero have the right sign. On those 13, BEB on G₀W₀'s levels is off by 22.7%, and misses the limits too. On 7 more (alcohols, oxides of nitrogen and C2H2), which are too few to judge, the two are off by 12.5% and 20.6%, or 16.1% and 19.5% with a rough value for SiMe4.", "The rates, and the cross sections away from the peak, aren't checked.", "On 240 measured photoelectron bands up to 20 eV, of 50 small closed-shell molecules with no metal (matched in order), G₀W₀ is off by a mean of 0.24 eV (1.6%) and at most 1.0 eV, which passes the limit of 3% that was set beforehand. On 58 measured first bands of closed shells, many with heavy atoms, G₀W₀ is off by a mean of 0.15 eV (1.3%) and at most 0.5 eV, which passes the limit of 3% that was set beforehand. Radicals' aren't checked.", "On 16 measured polarisabilities (of hydrides, halides, three metallocenes and OsO4), ωB97M-V is off by a mean of 0.31 Å³ (3.6%), which passes the limit of 6% that was set beforehand, as do its trends. It had no case like this one, so this counts as unchecked."], "vertical_ionisation_energy_eV": {"ωB97M-V": 8.19, "PBE0-D3(BJ)": 8.0, "r²SCAN-D4": 7.9, "B2GP-PLYP-D3(BJ)": 8.09, "CCSD(T)": 8.28}, "Hartree–Fock_orbitals_[binding_eV,kinetic_eV,electrons]": [[8.4, 16.1, 2, "moved to the ionisation energy"], [10.2, 25.6, 2], [10.9, 23.1, 2], [11.7, 32.0, 2], [14.4, 25.9, 2], [15.0, 34.5, 2], [16.6, 32.5, 2], [17.4, 25.8, 2], [18.2, 21.8, 2], [20.9, 34.7, 2], [22.0, 30.6, 2], [28.3, 39.9, 4], [305.6, 435.9, 8]], "BEB_cross_section_Å²": {"10 eV": 0.576, "12 eV": 1.57, "15 eV": 3.34, "20 eV": 6.22, "30 eV": 10.2, "50 eV": 13.2, "70 eV": 13.5, "100 eV": 12.8, "200 eV": 9.75, "500 eV": 5.56, "1000 eV": 3.33}, "its_peak": {"eV": 65, "Å²": 13.5}, "BEB_rate_coefficient_for_Maxwellian_electrons_m³_per_s": {"kT = 2 eV": {"value": 8e-16, "with_the_methods'_highest_and_lowest_ionisation_energies": [7.6e-16, 9.2e-16]}, "kT = 3 eV": {"value": 4.9e-15, "with_the_methods'_highest_and_lowest_ionisation_energies": [4.7e-15, 5.3e-15]}, "kT = 5 eV": {"value": 2.5e-14, "with_the_methods'_highest_and_lowest_ionisation_energies": [2.5e-14, 2.7e-14]}, "kT = 10 eV": {"value": 1.1e-13, "with_the_methods'_highest_and_lowest_ionisation_energies": [1.1e-13, 1.1e-13]}}, "on_G₀W₀'s_levels": {"G₀W₀_levels_[binding_eV,kinetic_eV,electrons,make-up]": [[8.4, 17.5, 2, "51% Si 3p, 28% Si 3s"], [10.3, 27.6, 2, "98% C 2p"], [10.9, 24.8, 2, "89% C 2p"], [10.9, 32.7, 2, "60% C 2p"], [13.5, 26.4, 2, "48% C 2p, 37% H 1s"], [13.8, 35.1, 2, "63% C 2p, 30% H 1s"], [15.1, 32.9, 2, "70% C 2p"], [16.0, 26.1, 2, "68% C 2p, 25% H 1s"], [16.7, 21.8, 2, "64% C 2p"], [18.8, 35.7, 2, "33% C 2s, 32% H 1s"], [19.6, 30.9, 2, "32% C 2s, 30% C 2p"], [24.4, 40.4, 4, "64% C 2s"], [279.6, 435.4, 8, "99% C 1s", "DFT's"]], "BEB_cross_section_Å²": {"10 eV": 0.454, "12 eV": 1.47, "15 eV": 3.35, "20 eV": 6.6, "30 eV": 11.1, "50 eV": 14.1, "70 eV": 14.5, "100 eV": 13.7, "200 eV": 10.4, "500 eV": 5.94, "1000 eV": 3.56}, "its_peak": {"eV": 64, "Å²": 14.5}, "BEB_rate_coefficient_for_Maxwellian_electrons_m³_per_s": {"kT = 2 eV": 7.3e-16, "kT = 3 eV": 4.7e-15, "kT = 5 eV": 2.6e-14, "kT = 10 eV": 1.2e-13}, "agreement": "Its first level, at 8.41 eV, is 3% above ωB97M-V's vertical ionisation energy. Its peak is 7% above that on Hartree–Fock's levels, and its rate at kT = 3 eV is 2% below theirs."}, "in_ωB97M-V": {"dipole_moment_D": 1.2, "mean_polarisability_Å³": 13.0}, "atoms_in_ωB97X-D3(BJ)_Å": "Si 0.000 0.000 0.000; C -1.206 2.067 -1.384; C -1.039 0.740 -1.376; H -0.751 2.690 -0.615; H -1.790 2.589 -2.139; H -1.516 0.159 -2.166; C 0.556 -2.687 0.335; C -0.091 -1.819 -0.451; H 1.113 -2.343 1.205; H 0.565 -3.760 0.156; H -0.635 -2.213 -1.310", "run_times": ["ωB97X-D3(BJ) relaxations of a neutral species, with its vibrations, and its single points in four functionals and with spin–orbit coupling, and its ions at that structure, its Hartree–Fock orbitals and its dipole in small fields, in PySCF (11 atoms): 697 s on 4 vCPUs (AMD EPYC).", "ωB97X-D3(BJ) single points of a neutral and its cation, with the neutral's Hartree–Fock orbitals and G0W0 levels, in PySCF (11 atoms): 55 s on 4 vCPUs (AMD EPYC)."]}